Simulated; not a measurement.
{"formula": "Ba(PF6)Cl", "space_group": "R3m", "property": "refractive index and optical absorption", "method": {"name": "r²SCAN by independent particles, moved to HSE06's gap, without excitons, local fields, phonons or spin–orbit coupling", "program": "dft", "known_error": "In our tests on 54 crystals with direct gaps over 1.2 eV, it missed the refractive index measured below the gap by 3% on average, while Abbe numbers were about a quarter too high, and absorption near the edge was often only half the measured."}, "notes": ["The onsets rest on HSE06's gap, which is too narrow in such halides, and leave out excitons, which lower a real edge and so take back part of that error. In our tests on five, that gap lay from 1.5 eV under the measured edge of absorption to 0.3 above it.", "The remaining notes are on the crystal's structure and ground state.", "The gap of a halide in r²SCAN is typically 25 to 35% too narrow, by our tests."], "values": {"refractive_index_at_long_wavelengths": 1.47, "electronic_permittivity": 2.16, "refractive_index_at_589_nm": 1.48, "refractive_index_at_589_nm_by_polarisation": {"across c": 1.49, "along c": 1.45}, "birefringence_at_long_wavelengths": 0.042, "birefringence_at_589_nm": 0.045, "abbe_number": 68, "onset_of_direct_absorption_at_1_per_μm_eV": 7.48, "onset_above_band_gap_eV": 0.45, "onset_of_direct_absorption_at_10_per_μm_eV": 7.88, "direct_absorption_at_589_nm_per_μm": 0, "efficiency_of_an_ideal_solar_cell_0.5_μm_thick_by_direct_absorption_percent": 0.0}, "structure": {"cell": {"a": 5.358, "c": 19.554}, "sites": [["Ba", "3a", 0, 0, 0], ["P", "3a", 0, 0, 0.1788], ["Cl", "3a", 0, 0, 0.676], ["F", "9b", 0.1415, 0.8585, 0.131], ["F", "9b", 0.1914, 0.8086, 0.8937]], "relaxed_in": "r²SCAN", "starting_structure": "a calculated one from the Alexandria database"}, "ground_state": {"method": "r²SCAN", "program": "dft", "energy_above_hull_meV_per_atom": 5, "magnetic_order": "none"}, "notes_on_the_results": {"notes": ["Every transition is moved up by 0.81 eV, which makes the least direct gap 7.03 eV, as in HSE06. That is also its band gap.", "The transition across r²SCAN's least direct gap, at Γ, is weak: its Kane energy 2|p|²/m is 0.33 eV, as a mean over polarisations (0.00 across c and 0.99 along c). The first transition at that point whose mean Kane energy is 1 eV or more lies 0.64 eV higher.", "Direct absorption that is under 1 per μm, but can still matter in a thick piece, begins at the least direct gap of 7.03 eV.", "Some polarisation reaches 1 per μm at 7.13 eV, and at 7.64 eV all of them do, a spread of 0.51 eV. By axis, it is first reached at 7.64 eV across c and 7.13 eV along c.", "Up to 14 eV, the mean ε₂, smoothed by 0.1 eV, has peaks of 1.9 at 8.3 eV, 2.6 at 9.4 eV and 2.5 at 11.9 eV.", "The remaining notes are on the crystal's structure and ground state.", "The crystal's relaxation began in space group P1 with 9 atoms in the primitive cell, and ended within 0.03 Å of the higher symmetry of space group R3m."]}, "run_times": {"this_property": ["HSE06 single point with band energies (9 atoms, 48 k-points, bands at 6 k-points): 35 s on 16 vCPUs (AMD EPYC).", "r²SCAN single point with independent-particle optics (9 atoms, 120 k-points, 60-point k-mesh for the optics, 73 bands, k·p interpolation between the k-points): 88 s on 4 vCPUs (Intel Xeon).", "r²SCAN single point with independent-particle optics (9 atoms, 120 k-points, 1 k-point for the optics, 27 empty bands): 62 s on 4 vCPUs (Intel Xeon).", "Together these used 19 vCPU-minutes."]}}